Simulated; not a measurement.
{"pair": "Al–Pb", "atomic_numbers": [13, 82], "series": ["Short-range repulsion between Al and another atom", "Short-range repulsion between Pb and another atom"], "about": "The energy of two neutral atoms as they're pushed together, over that of the separate atoms in the same method. It sets how an ion scatters and slows in plasma etching, sputtering and implantation. Each value is that of the lowest electronic state found with the nuclei at rest. A real collision can be too fast to stay in that state, and can eject electrons, and in a solid the neighbours change the last few eV.", "method": "All-electron calculations in PySCF, spin-unrestricted, with scalar relativity (spin-free X2C), Gaussian nuclei, density fitting and no spin–orbit coupling. The basis is Dyall's uncontracted all-electron triple-zeta one, to which we added even-tempered diffuse functions, and d and f functions in its gaps. It has no counterpoise correction. Of the functionals, r²SCAN is the main one, and only ωB97M-V has a term for dispersion.", "search": "At each distance r²SCAN searched the spins and the numbers of filled σ, π, δ and φ orbitals, in the like double-zeta basis, with real orbitals and the symmetry C2v. It moved one electron at a time, tried the neighbouring distances' configurations and orbitals, and tried opposite spins on the two atoms. The other methods ranked up to twelve of its configurations within 2 eV of its lowest, in that basis. Its own lowest few and each of theirs were then run in the triple-zeta basis, where each method gives its lowest. They all start from r²SCAN's orbitals, so they can miss a state that it puts higher or lacks, as where Hartree–Fock would part the two spins further, or slide into another of the same symmetry. No solution's stability was tested, so one may be a saddle point, and too high. For each free atom, up to eight within 2 eV were run in every method. A d-block atom was also run from every high-spin filling of its s and d orbitals, and of their hybrids. Under about 100 eV, Hartree–Fock then made a like search of its own for the pair, and gives the lower of its two results. MP2 and CCSD(T) weren't run on that search's states.", "correlated_methods": "CCSD(T) is unrestricted MP2 in the triple-zeta basis, plus the difference between CCSD(T) and MP2 in the double-zeta one, without its highest empty orbitals. For the pair it's the lowest over the configurations that are lowest in r²SCAN, ωB97M-V or MP2. A run with an amplitude over 0.6 has broken down, and isn't counted, for the pair or for an atom. CCSD(T) also needs the same Hartree–Fock determinant in both bases. So under 100 eV it isn't given where a jump in the difference between their MP2 correlation energies suggests otherwise, as at about 0.2% of points. MP2 and CCSD(T) correlate the outer 17 of the 95 electrons, and are given only at distances where a gap still lies between those and the rest. In MP2 tests of four heavy pairs that freeze shallow shells, that raised the repulsion by up to 4% at 20 to 110 eV, and by up to 16% at a few eV.", "formulas": "ZBL, Kr–C and Molière aren't calculations of this pair. They're the general screened Coulomb formulas that simulators of sputtering and implantation use, with the last two on Firsov's screening length, as in SDTrimSP's manual (Mutzke et al., report IPP 2019-02).", "numerical_checks": "A sample of 89 pairs was searched again, about twice as widely. Atoms with open d shells are the hardest to search, and there is one such atom in 39 of those pairs, and two in 14. Of the sample's 1845 distances, the second search was over 0.05 eV lower at 5 (at worst by 0.08 eV, for Mg–La at 2.2 Å, or 4% of its energy of 2.11 eV), and the first at 4 (at worst by 0.12 eV, for Br–Zr at 2 Å, or 7.1% of its energy of -1.67 eV). At 24 test geometries of 12 pairs, a much finer grid, exact integrals on the same density, and dropping fewer nearly dependent functions each moved r²SCAN's repulsion by at most 0.004 eV, and at most 0.7%.", "lab_check": "This sort of pair hasn't been checked against measurements, which we have only for pairs of noble gases. Pairs of noble gases missed our check against 26 curves of 14 pairs, which were fitted to the scattering of fast beams between 1954 and 1974, and mostly come from one review (Leonas, Sov. Phys. Usp. 15, 266 (1973)). At the middles of those curves, from 0.4 to 78 eV, r²SCAN's closest approach is off by a mean 5.4% (the mark was 5%, the signed mean is +3.7% and the worst 13%), CCSD(T)'s by 5.4% and the ZBL formula's by 9.7%. In its changes between pairs, of a mean 0.61 Å, r²SCAN is off by 21% (the mark was a third), with the right sign in 219 of the 222 over 0.1 Å.", "doubts": ["All the methods lack spin–orbit coupling, which is strong in Pb. In rough tests of six pairs with W, Pt, Pb or Bi (smeared r²SCAN without spin, in the double-zeta basis), it raised the repulsion by 8 to 48% at 2 to 5 eV, and moved it by up to 5% near 35 eV, and by at most 0.6% over 200 eV. So the last few eV are probably too low, and the free atom's spin needn't be the real one's."], "free_atoms_in_r²SCAN": {"Al": {"spin": 1, "highest_filled_level_eV": -3.33}, "Pb": {"spin": 2, "highest_filled_level_eV": -4.2}}, "energies_eV": [{"distance_Å": 0.25, "r²SCAN": 9995.7, "LDA": 9978.1, "PBE0": 9992.0, "ωB97M-V": 9995.3, "Hartree–Fock": 10005.8, "ZBL": 10682.2, "Kr–C": 9910.0, "Molière": 10048.7}, {"distance_Å": 0.3, "r²SCAN": 6427.7, "LDA": 6412.7, "PBE0": 6424.7, "ωB97M-V": 6427.6, "Hartree–Fock": 6436.4, "ZBL": 6889.4, "Kr–C": 6382.7, "Molière": 6740.5}, {"distance_Å": 0.35, "r²SCAN": 4345.2, "LDA": 4331.9, "PBE0": 4342.6, "ωB97M-V": 4345.3, "Hartree–Fock": 4352.9, "ZBL": 4640.5, "Kr–C": 4284.2, "Molière": 4728.4}, {"distance_Å": 0.4, "r²SCAN": 3041.1, "LDA": 3029.5, "PBE0": 3039.0, "ωB97M-V": 3041.5, "Hartree–Fock": 3048.1, "ZBL": 3233.6, "Kr–C": 2968.6, "Molière": 3421.6}, {"distance_Å": 0.45, "r²SCAN": 2174.3, "LDA": 2164.4, "PBE0": 2172.5, "ωB97M-V": 2174.7, "Hartree–Fock": 2180.1, "ZBL": 2315.5, "Kr–C": 2110.4, "Molière": 2531.3}, {"distance_Å": 0.5, "r²SCAN": 1583.8, "LDA": 1575.3, "PBE0": 1582.4, "ωB97M-V": 1584.2, "Hartree–Fock": 1588.7, "ZBL": 1695.2, "Kr–C": 1532.6, "Molière": 1903.5}, {"distance_Å": 0.6, "r²SCAN": 892.6, "LDA": 886.0, "PBE0": 891.6, "ωB97M-V": 892.9, "Hartree–Fock": 897.0, "MP2": 895.7, "CCSD(T)": 895.7, "ZBL": 957.3, "Kr–C": 850.7, "Molière": 1114.1}, {"distance_Å": 0.7, "r²SCAN": 539.4, "LDA": 533.9, "PBE0": 538.8, "ωB97M-V": 539.8, "Hartree–Fock": 543.9, "MP2": 542.7, "CCSD(T)": 542.6, "ZBL": 569.6, "Kr–C": 497.7, "Molière": 673.1}, {"distance_Å": 0.8, "r²SCAN": 338.5, "LDA": 333.9, "PBE0": 338.2, "ωB97M-V": 339.0, "Hartree–Fock": 343.3, "MP2": 341.5, "CCSD(T)": 341.7, "ZBL": 352.4, "Kr–C": 302.8, "Molière": 415.6}, {"distance_Å": 0.9, "r²SCAN": 213.0, "LDA": 209.3, "PBE0": 212.8, "ωB97M-V": 213.3, "Hartree–Fock": 217.0, "MP2": 215.1, "CCSD(T)": 215.3, "ZBL": 224.7, "Kr–C": 189.5, "Molière": 260.8}, {"distance_Å": 1.0, "r²SCAN": 134.9, "LDA": 132.0, "PBE0": 134.8, "ωB97M-V": 135.1, "Hartree–Fock": 138.0, "MP2": 136.1, "CCSD(T)": 136.4, "ZBL": 146.9, "Kr–C": 121.3, "Molière": 165.8}, {"distance_Å": 1.1, "r²SCAN": 86.86, "LDA": 84.59, "PBE0": 86.92, "ωB97M-V": 87.09, "Hartree–Fock": 89.51, "MP2": 87.65, "CCSD(T)": 87.92, "ZBL": 98.09, "Kr–C": 78.85, "Molière": 106.4}, {"distance_Å": 1.2, "r²SCAN": 56.99, "LDA": 55.11, "PBE0": 57.13, "ωB97M-V": 57.23, "Hartree–Fock": 59.44, "MP2": 57.52, "CCSD(T)": 57.82, "ZBL": 66.76, "Kr–C": 51.92, "Molière": 68.9}, {"distance_Å": 1.3, "r²SCAN": 37.91, "LDA": 36.29, "PBE0": 38.1, "ωB97M-V": 38.15, "Hartree–Fock": 40.27, "MP2": 38.28, "CCSD(T)": 38.59, "ZBL": 46.23, "Kr–C": 34.52, "Molière": 44.91}, {"distance_Å": 1.4, "r²SCAN": 25.35, "LDA": 23.92, "PBE0": 25.56, "ωB97M-V": 25.59, "Hartree–Fock": 27.68, "MP2": 25.63, "CCSD(T)": 25.95, "ZBL": 32.51, "Kr–C": 23.14, "Molière": 29.45}, {"distance_Å": 1.5, "r²SCAN": 16.86, "LDA": 15.58, "PBE0": 17.08, "ωB97M-V": 17.12, "Hartree–Fock": 19.16, "MP2": 17.12, "CCSD(T)": 17.4, "ZBL": 23.2, "Kr–C": 15.61, "Molière": 19.41}, {"distance_Å": 1.6, "r²SCAN": 11.02, "LDA": 9.846, "PBE0": 11.24, "ωB97M-V": 11.29, "Hartree–Fock": 13.26, "MP2": 11.31, "CCSD(T)": 11.5, "ZBL": 16.78, "Kr–C": 10.58, "Molière": 12.85}, {"distance_Å": 1.8, "r²SCAN": 4.114, "LDA": 3.112, "PBE0": 4.314, "ωB97M-V": 4.397, "Hartree–Fock": 6.195, "MP2": 4.492, "CCSD(T)": 4.51, "ZBL": 9.085, "Kr–C": 4.928, "Molière": 5.698}, {"distance_Å": 2.0, "r²SCAN": 0.795, "LDA": -0.081, "PBE0": 0.971, "ωB97M-V": 1.079, "Hartree–Fock": 2.383, "MP2": 0.967, "CCSD(T)": 1.081, "ZBL": 5.117, "Kr–C": 2.326, "Molière": 2.557}, {"distance_Å": 2.2, "r²SCAN": -1.004, "LDA": -1.55, "PBE0": -0.87, "ωB97M-V": -0.693, "Hartree–Fock": 0.244, "MP2": -0.887, "CCSD(T)": -0.704, "ZBL": 2.974, "Kr–C": 1.109, "Molière": 1.159}, {"distance_Å": 2.4, "r²SCAN": -1.917, "LDA": -2.387, "PBE0": -1.783, "ωB97M-V": -1.594, "Hartree–Fock": -0.771, "MP2": -1.766, "CCSD(T)": -1.628, "ZBL": 1.771, "Kr–C": 0.534, "Molière": 0.53}], "closest_approach": {"about": "The turning point of a head-on collision with that energy in the centre-of-mass frame, by interpolating each method's energies.", "values": [{"energy_eV": 1, "distance_Å": {"r²SCAN": 1.983, "LDA": 1.914, "PBE0": 1.998, "ωB97M-V": 2.007, "Hartree–Fock": 2.113, "MP2": 1.997, "CCSD(T)": 2.007, "ZBL": 2.629, "Kr–C": 2.228, "Molière": 2.238}, "formulas'_errors_in_%_of_r²SCAN's_distance": {"ZBL": 32.6, "Kr–C": 12.4, "Molière": 12.8}, "of_the_methods_but_Hartree–Fock": {"spread_in_%_of_r²SCAN's_distance": 4.7, "against_ZBL": "all stop the atoms closer together"}}, {"energy_eV": 3, "distance_Å": {"r²SCAN": 1.853, "LDA": 1.805, "PBE0": 1.864, "ωB97M-V": 1.869, "Hartree–Fock": 1.959, "MP2": 1.87, "CCSD(T)": 1.872, "ZBL": 2.197, "Kr–C": 1.932, "Molière": 1.96}, "formulas'_errors_in_%_of_r²SCAN's_distance": {"ZBL": 18.5, "Kr–C": 4.2, "Molière": 5.8}, "of_the_methods_but_Hartree–Fock": {"spread_in_%_of_r²SCAN's_distance": 3.6, "against_ZBL": "all stop the atoms closer together"}}, {"energy_eV": 10, "distance_Å": {"r²SCAN": 1.622, "LDA": 1.597, "PBE0": 1.627, "ωB97M-V": 1.628, "Hartree–Fock": 1.676, "MP2": 1.629, "CCSD(T)": 1.632, "ZBL": 1.768, "Kr–C": 1.615, "Molière": 1.661}, "formulas'_errors_in_%_of_r²SCAN's_distance": {"ZBL": 9.0, "Kr–C": -0.4, "Molière": 2.4}, "of_the_methods_but_Hartree–Fock": {"spread_in_%_of_r²SCAN's_distance": 2.2, "against_ZBL": "all stop the atoms closer together"}}, {"energy_eV": 30, "distance_Å": {"r²SCAN": 1.358, "LDA": 1.346, "PBE0": 1.36, "ωB97M-V": 1.36, "Hartree–Fock": 1.378, "MP2": 1.361, "CCSD(T)": 1.363, "ZBL": 1.423, "Kr–C": 1.335, "Molière": 1.396}, "formulas'_errors_in_%_of_r²SCAN's_distance": {"ZBL": 4.8, "Kr–C": -1.7, "Molière": 2.8}, "of_the_methods_but_Hartree–Fock": {"spread_in_%_of_r²SCAN's_distance": 1.3, "against_ZBL": "all stop the atoms closer together"}}, {"energy_eV": 100, "distance_Å": {"r²SCAN": 1.068, "LDA": 1.062, "PBE0": 1.068, "ωB97M-V": 1.068, "Hartree–Fock": 1.074, "MP2": 1.07, "CCSD(T)": 1.07, "ZBL": 1.095, "Kr–C": 1.044, "Molière": 1.114}, "formulas'_errors_in_%_of_r²SCAN's_distance": {"ZBL": 2.6, "Kr–C": -2.2, "Molière": 4.4}, "of_the_methods_but_Hartree–Fock": {"spread_in_%_of_r²SCAN's_distance": 0.8, "against_ZBL": "all stop the atoms closer together"}}, {"energy_eV": 300, "distance_Å": {"r²SCAN": 0.826, "LDA": 0.823, "PBE0": 0.826, "ωB97M-V": 0.826, "Hartree–Fock": 0.829, "MP2": 0.828, "CCSD(T)": 0.828, "ZBL": 0.835, "Kr–C": 0.802, "Molière": 0.87}, "formulas'_errors_in_%_of_r²SCAN's_distance": {"ZBL": 1.1, "Kr–C": -2.9, "Molière": 5.3}, "of_the_methods_but_Hartree–Fock": {"spread_in_%_of_r²SCAN's_distance": 0.6, "against_ZBL": "all stop the atoms closer together"}}, {"energy_eV": 1000, "distance_Å": {"r²SCAN": 0.579, "LDA": 0.578, "PBE0": 0.579, "ωB97M-V": 0.579, "Hartree–Fock": 0.58, "ZBL": 0.592, "Kr–C": 0.571, "Molière": 0.621}, "formulas'_errors_in_%_of_r²SCAN's_distance": {"ZBL": 2.2, "Kr–C": -1.3, "Molière": 7.2}, "of_the_methods_but_Hartree–Fock": {"spread_in_%_of_r²SCAN's_distance": 0.2, "against_ZBL": "all stop the atoms closer together"}}, {"energy_eV": 3000, "distance_Å": {"r²SCAN": 0.402, "LDA": 0.4014, "PBE0": 0.4019, "ωB97M-V": 0.402, "Hartree–Fock": 0.4023, "ZBL": 0.4109, "Kr–C": 0.3985, "Molière": 0.4214}, "formulas'_errors_in_%_of_r²SCAN's_distance": {"ZBL": 2.2, "Kr–C": -0.9, "Molière": 4.8}, "of_the_methods_but_Hartree–Fock": {"spread_in_%_of_r²SCAN's_distance": 0.1, "against_ZBL": "all stop the atoms closer together"}}]}, "momentum_transfer_cross_section": {"about": "The classical scattering integral of 1 − cos θ over the impact area, at that energy in the centre-of-mass frame, by our own quadrature. A calculated curve counts only where it's positive, so the pair's attraction is left out. The nuclear stopping is the energy that the moving atom loses to one at rest, integrated over the impact area, and so is that area times half its loss in a head-on collision. It's for the elements' mean masses, and leaves out electronic stopping.", "values": [{"energy_eV": 100, "area_Å²": {"r²SCAN": 4.18, "LDA": 4.14, "PBE0": 4.19, "ωB97M-V": 4.19, "Hartree–Fock": 4.24, "MP2": 4.2, "CCSD(T)": 4.21, "ZBL": 4.42, "Kr–C": 3.99, "Molière": 4.48}, "formulas'_errors_in_%_of_r²SCAN's_area": {"ZBL": 5.6, "Kr–C": -4.6, "Molière": 7.0}, "nuclear_stopping": {"Al on Pb": {"energy_in_the_laboratory_eV": 113, "eV_Å²": {"r²SCAN": 96.4, "ZBL": 102.0}}, "Pb on Al": {"energy_in_the_laboratory_eV": 868, "eV_Å²": {"r²SCAN": 740.0, "ZBL": 782.0}}}}, {"energy_eV": 300, "area_Å²": {"r²SCAN": 2.57, "LDA": 2.55, "PBE0": 2.57, "ωB97M-V": 2.57, "Hartree–Fock": 2.59, "MP2": 2.58, "CCSD(T)": 2.58, "ZBL": 2.64, "Kr–C": 2.43, "Molière": 2.82}, "formulas'_errors_in_%_of_r²SCAN's_area": {"ZBL": 2.6, "Kr–C": -5.5, "Molière": 9.8}, "nuclear_stopping": {"Al on Pb": {"energy_in_the_laboratory_eV": 339, "eV_Å²": {"r²SCAN": 178.0, "ZBL": 182.0}}, "Pb on Al": {"energy_in_the_laboratory_eV": 2604, "eV_Å²": {"r²SCAN": 1370.0, "ZBL": 1400.0}}}}, {"energy_eV": 1000, "area_Å²": {"r²SCAN": 1.34, "LDA": 1.33, "PBE0": 1.34, "ωB97M-V": 1.34, "Hartree–Fock": 1.34, "ZBL": 1.38, "Kr–C": 1.28, "Molière": 1.52}, "formulas'_errors_in_%_of_r²SCAN's_area": {"ZBL": 3.1, "Kr–C": -4.2, "Molière": 13.7}, "nuclear_stopping": {"Al on Pb": {"energy_in_the_laboratory_eV": 1130, "eV_Å²": {"r²SCAN": 309.0, "ZBL": 318.0}}, "Pb on Al": {"energy_in_the_laboratory_eV": 8679, "eV_Å²": {"r²SCAN": 2370.0, "ZBL": 2440.0}}}}, {"energy_eV": 3000, "area_Å²": {"r²SCAN": 0.668, "LDA": 0.665, "PBE0": 0.667, "ωB97M-V": 0.668, "Hartree–Fock": 0.669, "ZBL": 0.696, "Kr–C": 0.653, "Molière": 0.755}, "formulas'_errors_in_%_of_r²SCAN's_area": {"ZBL": 4.3, "Kr–C": -2.2, "Molière": 13.0}, "nuclear_stopping": {"Al on Pb": {"energy_in_the_laboratory_eV": 3391, "eV_Å²": {"r²SCAN": 461.0, "ZBL": 481.0}}, "Pb on Al": {"energy_in_the_laboratory_eV": 26038, "eV_Å²": {"r²SCAN": 3540.0, "ZBL": 3700.0}}}}]}, "electronic_states": {"about": "In r²SCAN. The screening is the energy as a share of the bare nuclei's repulsion. The spin is the excess of electrons with one spin over those with the other, or 2S. Where S² is well over S(S + 1), the determinant mixes several spin states, and its spin needn't be the true ground state's. Other methods' spins are given where their lowest configuration's differs. A dipole is positive if the second atom's end is. The next configuration's energy is over the lowest's, and is given only where one that was run lies within 1 eV. It has to differ in its numbers of σ, π, δ or φ electrons, or of doubly filled orbitals.", "values": [{"distance_Å": 0.25, "screening": 0.163, "electrons": "35 σ, 40 π, 16 δ, 4 φ", "spin": 1, "S²": 0.75, "highest_filled_level_eV": -3.6, "dipole_D": 0.23, "starts_tried": 7}, {"distance_Å": 0.3, "screening": 0.126, "electrons": "35 σ, 40 π, 16 δ, 4 φ", "spin": 1, "S²": 0.75, "highest_filled_level_eV": -3.2, "dipole_D": 1.42, "starts_tried": 8}, {"distance_Å": 0.35, "screening": 0.0991, "electrons": "35 σ, 40 π, 16 δ, 4 φ", "spin": 1, "S²": 0.75, "highest_filled_level_eV": -2.54, "dipole_D": 2.75, "starts_tried": 8}, {"distance_Å": 0.4, "screening": 0.0792, "electrons": "35 σ, 40 π, 16 δ, 4 φ", "spin": 1, "S²": 0.75, "highest_filled_level_eV": -2.23, "dipole_D": 2.93, "starts_tried": 8}, {"distance_Å": 0.45, "screening": 0.0637, "electrons": "35 σ, 40 π, 16 δ, 4 φ", "spin": 1, "S²": 0.75, "highest_filled_level_eV": -2.14, "dipole_D": 1.62, "next_configuration_eV": 0.62, "starts_tried": 8}, {"distance_Å": 0.5, "screening": 0.0516, "electrons": "35 σ, 40 π, 16 δ, 4 φ", "spin": 1, "S²": 0.75, "highest_filled_level_eV": -2.11, "dipole_D": -0.61, "next_configuration_eV": 0.41, "starts_tried": 6}, {"distance_Å": 0.6, "screening": 0.0349, "electrons": "35 σ, 40 π, 16 δ, 4 φ", "spin": 1, "S²": 0.76, "highest_filled_level_eV": -2.35, "dipole_D": -0.17, "next_configuration_eV": 0.89, "starts_tried": 6}, {"distance_Å": 0.7, "screening": 0.0246, "electrons": "35 σ, 40 π, 16 δ, 4 φ", "spin": 1, "S²": 0.77, "highest_filled_level_eV": -3.61, "dipole_D": 0.94, "starts_tried": 7}, {"distance_Å": 0.8, "screening": 0.0176, "electrons": "35 σ, 40 π, 16 δ, 4 φ", "spin": 1, "S²": 0.75, "highest_filled_level_eV": -6.7, "dipole_D": 2.02, "starts_tried": 7}, {"distance_Å": 0.9, "screening": 0.0125, "electrons": "35 σ, 40 π, 16 δ, 4 φ", "spin": 1, "S²": 0.76, "highest_filled_level_eV": -6.69, "dipole_D": 0.1, "next_configuration_eV": 0.4, "starts_tried": 6}, {"distance_Å": 1.0, "screening": 0.00879, "electrons": "36 σ, 39 π, 16 δ, 4 φ", "spin": 1, "S²": 0.76, "highest_filled_level_eV": -6.22, "dipole_D": -0.03, "next_configuration_eV": 0.25, "starts_tried": 6}, {"distance_Å": 1.1, "screening": 0.00622, "electrons": "36 σ, 39 π, 16 δ, 4 φ", "spin": 1, "S²": 0.76, "highest_filled_level_eV": -5.86, "dipole_D": 0.02, "next_configuration_eV": 0.67, "starts_tried": 6}, {"distance_Å": 1.2, "screening": 0.00446, "electrons": "36 σ, 39 π, 16 δ, 4 φ", "spin": 1, "S²": 0.76, "highest_filled_level_eV": -5.63, "dipole_D": -0.01, "next_configuration_eV": 0.93, "starts_tried": 6}, {"distance_Å": 1.3, "screening": 0.00321, "electrons": "36 σ, 39 π, 16 δ, 4 φ", "spin": 1, "S²": 0.76, "highest_filled_level_eV": -5.47, "dipole_D": -0.05, "starts_tried": 8}, {"distance_Å": 1.4, "screening": 0.00231, "electrons": "36 σ, 39 π, 16 δ, 4 φ", "spin": 1, "S²": 0.76, "highest_filled_level_eV": -5.32, "dipole_D": -0.1, "starts_tried": 9}, {"distance_Å": 1.5, "screening": 0.00165, "electrons": "36 σ, 39 π, 16 δ, 4 φ", "spin": 1, "S²": 0.77, "highest_filled_level_eV": -5.18, "dipole_D": -0.19, "starts_tried": 10}, {"distance_Å": 1.6, "screening": 0.00115, "electrons": "36 σ, 39 π, 16 δ, 4 φ", "spin": 1, "S²": 0.77, "highest_filled_level_eV": -5.03, "dipole_D": -0.29, "starts_tried": 10}, {"distance_Å": 1.8, "screening": 0.000482, "electrons": "36 σ, 39 π, 16 δ, 4 φ", "spin": 1, "S²": 0.77, "highest_filled_level_eV": -4.75, "dipole_D": -0.5, "next_configuration_eV": 0.89, "starts_tried": 13}, {"distance_Å": 2.0, "screening": 0.000104, "electrons": "36 σ, 39 π, 16 δ, 4 φ", "spin": 1, "S²": 0.77, "highest_filled_level_eV": -4.49, "dipole_D": -0.66, "spin_in_other_methods": {"Hartree–Fock": 3}, "next_configuration_eV": 0.21, "starts_tried": 15}, {"distance_Å": 2.2, "screening": -0.000144, "electrons": "37 σ, 38 π, 16 δ, 4 φ", "spin": 3, "S²": 3.76, "highest_filled_level_eV": -4.47, "dipole_D": 0.05, "next_configuration_eV": 0.33, "starts_tried": 16}, {"distance_Å": 2.4, "screening": -0.0003, "electrons": "37 σ, 38 π, 16 δ, 4 φ", "spin": 3, "S²": 3.76, "highest_filled_level_eV": -4.63, "dipole_D": -0.1, "next_configuration_eV": 0.74, "starts_tried": 15}]}, "convergence_with_the_basis": [{"distance_Å": 0.4, "r²SCAN_eV": {"double_zeta": 3072.3, "triple_zeta": 3041.1, "quadruple_zeta": 3037.9}, "triple_over_quadruple_in_%": 0.1}, {"distance_Å": 0.8, "r²SCAN_eV": {"double_zeta": 342.9, "triple_zeta": 338.5, "quadruple_zeta": 337.9}, "triple_over_quadruple_in_%": 0.2}, {"distance_Å": 1.4, "r²SCAN_eV": {"double_zeta": 25.79, "triple_zeta": 25.35, "quadruple_zeta": 25.28}, "triple_over_quadruple_in_%": 0.3}, {"distance_Å": 1.8, "r²SCAN_eV": {"double_zeta": 4.277, "triple_zeta": 4.114, "quadruple_zeta": 4.08}, "triple_over_quadruple_in_%": 0.8}], "against_VASP": {"about": "How close VASP's PAW files can come. These are other runs than those above: r²SCAN without spin and with Fermi smearing of 0.3 eV, for the pair and its atoms, so that both codes treat spin and occupations alike. The values are free energies. VASP had its PBE-made files, a cubic box of 11 Å and the stated cutoff. Its error is against PySCF with all electrons, and includes those of its frozen cores, its overlapping spheres, its cutoff and its box, and that of PySCF's basis. The box's reached 3.5% in tests with Cs, at 3 eV. VASP's error is given as a percentage only where the all-electron repulsion is over 3 eV. A null is a run that didn't converge or finish, as VASP's may not where its spheres overlap far.", "values": [{"distance_Å": 0.9, "all_electrons_eV": 213.1, "VASP_eV": {"Al and Pb at 400 eV": 70.0, "Al and Pb_d at 400 eV": 89.37, "Al_sv_GW and Pb_sv_GW at 900 eV": null}, "error_in_%": {"Al and Pb at 400 eV": -67.1, "Al and Pb_d at 400 eV": -58.1}}, {"distance_Å": 1.0, "all_electrons_eV": 134.9, "VASP_eV": {"Al and Pb at 400 eV": 54.88, "Al and Pb_d at 400 eV": 68.39, "Al_sv_GW and Pb_sv_GW at 900 eV": 59.19}, "error_in_%": {"Al and Pb at 400 eV": -59.3, "Al and Pb_d at 400 eV": -49.3, "Al_sv_GW and Pb_sv_GW at 900 eV": -56.1}}, {"distance_Å": 1.1, "all_electrons_eV": 86.87, "VASP_eV": {"Al and Pb at 400 eV": 43.1, "Al and Pb_d at 400 eV": 53.62, "Al_sv_GW and Pb_sv_GW at 900 eV": 59.2}, "error_in_%": {"Al and Pb at 400 eV": -50.4, "Al and Pb_d at 400 eV": -38.3, "Al_sv_GW and Pb_sv_GW at 900 eV": -31.9}}, {"distance_Å": 1.2, "all_electrons_eV": 57.01, "VASP_eV": {"Al and Pb at 400 eV": 33.67, "Al and Pb_d at 400 eV": 41.96, "Al_sv_GW and Pb_sv_GW at 900 eV": 46.97}, "error_in_%": {"Al and Pb at 400 eV": -40.9, "Al and Pb_d at 400 eV": -26.4, "Al_sv_GW and Pb_sv_GW at 900 eV": -17.6}}, {"distance_Å": 1.3, "all_electrons_eV": 37.93, "VASP_eV": {"Al and Pb at 400 eV": 25.92, "Al and Pb_d at 400 eV": 32.01, "Al_sv_GW and Pb_sv_GW at 900 eV": 35.73}, "error_in_%": {"Al and Pb at 400 eV": -31.7, "Al and Pb_d at 400 eV": -15.6, "Al_sv_GW and Pb_sv_GW at 900 eV": -5.8}}, {"distance_Å": 1.4, "all_electrons_eV": 25.37, "VASP_eV": {"Al and Pb at 400 eV": 19.46, "Al and Pb_d at 400 eV": 23.48, "Al_sv_GW and Pb_sv_GW at 900 eV": 25.38}, "error_in_%": {"Al and Pb at 400 eV": -23.3, "Al and Pb_d at 400 eV": -7.4, "Al_sv_GW and Pb_sv_GW at 900 eV": 0.1}}, {"distance_Å": 1.5, "all_electrons_eV": 16.88, "VASP_eV": {"Al and Pb at 400 eV": 14.13, "Al and Pb_d at 400 eV": 16.49, "Al_sv_GW and Pb_sv_GW at 900 eV": 17.13}, "error_in_%": {"Al and Pb at 400 eV": -16.3, "Al and Pb_d at 400 eV": -2.3, "Al_sv_GW and Pb_sv_GW at 900 eV": 1.5}}, {"distance_Å": 1.6, "all_electrons_eV": 11.04, "VASP_eV": {"Al and Pb at 400 eV": 9.841, "Al and Pb_d at 400 eV": 11.06, "Al_sv_GW and Pb_sv_GW at 900 eV": 11.21}, "error_in_%": {"Al and Pb at 400 eV": -10.9, "Al and Pb_d at 400 eV": 0.2, "Al_sv_GW and Pb_sv_GW at 900 eV": 1.5}}, {"distance_Å": 1.8, "all_electrons_eV": 4.132, "VASP_eV": {"Al and Pb at 400 eV": 4.02, "Al and Pb_d at 400 eV": 4.177, "Al_sv_GW and Pb_sv_GW at 900 eV": 4.171}, "error_in_%": {"Al and Pb at 400 eV": -2.7, "Al and Pb_d at 400 eV": 1.1, "Al_sv_GW and Pb_sv_GW at 900 eV": 1.0}}, {"distance_Å": 2.0, "all_electrons_eV": 0.767, "VASP_eV": {"Al and Pb at 400 eV": 0.874, "Al and Pb_d at 400 eV": 0.774, "Al_sv_GW and Pb_sv_GW at 900 eV": 0.778}}, {"distance_Å": 2.2, "all_electrons_eV": -0.843, "VASP_eV": {"Al and Pb at 400 eV": -0.732, "Al and Pb_d at 400 eV": -0.843, "Al_sv_GW and Pb_sv_GW at 900 eV": -0.836}}]}, "run_times": ["a free atom's levels in PySCF, in r²SCAN and then Hartree–Fock, to choose its frozen core, 2 runs (1 atoms): 2 to 9 s each on 16 vCPUs (AMD EPYC).", "all-electron runs of a free atom in PySCF: a search of its configurations in r²SCAN, and then LDA, PBE0, ωB97M-V, Hartree–Fock, MP2 and CCSD(T), 2 runs (1 atoms): 7 to 84 s each on 16 vCPUs (AMD EPYC).", "all-electron runs of the pair at each distance in PySCF: a search of its configurations in r²SCAN, and then LDA, PBE0, ωB97M-V, Hartree–Fock, MP2 and CCSD(T) (2 atoms): 2,213 s on 32 vCPUs (AMD EPYC).", "a search of the pair's configurations, in all-electron Hartree–Fock in PySCF (2 atoms): 5,423 s on 16 vCPUs (AMD EPYC).", "all-electron r²SCAN single points without spin in PySCF, of the pair and its atoms (2 atoms): 129 s on 16 vCPUs (AMD EPYC)."]}